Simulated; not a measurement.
{"material": "Zn0.67Mg0.33O with Al on 4.17% of the cation sites and compensating vacancies on 2.08% of the cation sites, stress-free", "series": ["Zn0.67Mg0.33O with 2 X on cation sites and 1 cation vacancy, in a cell of 48 formula units, stress-free: the element X changes", "Zn0.67Mg0.33O with 2n Al on cation sites and n cation vacancies, in a cell of 48 formula units, stress-free: the number n changes"], "method": "Plane-wave PAW DFT in our DFT code, with static nuclei, in a neutral periodic cell of 48 formula units, Zn29Mg16Al2O48. Structures were searched with the learned potential PET-MAD, which also proposed the steps, and relaxed on r²SCAN+rVV10's forces at the k-point (¼, ¼, ¼). Values in r²SCAN, PBEsol and LDA are each relaxed again in that functional, on its own lattice, and HSE06's are single points on the r²SCAN+rVV10 structures. Energies, gaps and charges are taken on four k-points that include Γ, after a search for lower electronic states, which also tries spin in the main method, and in the others if the gap is narrow. A gap is between the last filled and the first empty level there, a defect's included. The smooth cutoff is centred at 570 eV, or 510 eV in HSE06. The cell's size and c/a are free, and it keeps its hexagonal shape. The cations are in one fixed quasi-random arrangement. Coordinations are Hoppe's effective ones, with their weighted bond lengths. The dopants' and vacancies' sites aren't searched again in the reversed state, so it can differ in energy. Uniform reversal is a climbing elastic band on which the columns of atoms along c are held in step. The atoms are otherwise free. A barrier is its top over the starting state. That top wasn't tested for a second unstable direction, so a lower way may lie beside it. The polarisation is half the charge that a reversal moves along c, by Berry phases. Those phases, and the images' and the reversed state's energies, are at (¼, ¼, ¼). The steepest slope is the field along c at which the band's own path would run downhill throughout. Nothing is relaxed in a field, so it only estimates the intrinsic coercive field. Real films switch by nuclei and moving walls, at lower fields. The free path holds no atoms, and its barrier depends on the cell's size. It was searched with PET-MAD, on which its way between the saddles rests. The other methods have only the saddle that is highest in the main one.", "known_errors": ["The checks against measurements give mean differences, for r²SCAN+rVV10 unless another method is named. Our marks were set beforehand. A value's is in brackets, and changes between compositions or stresses have to be within 50% of their size, with 80% going the right way.", "The polarisation, against the remanent one of AlScN, AlBN, AlYN, AlGdN, GaScN and ZnMgO films: 7% off on 15 values (mark 10%); the changes are 37% off; 6 of 6 go the right way. This met our marks.", "The steepest slope of a uniform reversal's energy against its polarisation, in stress-free cells, against alloy films' coercive fields: 4.0 times as large on 9 values (mark 50%). This missed our marks. In clamped AlScN it's 6 times. Films switch by nuclei and moving walls.", "That slope's relative changes, against those of coercive fields: the changes are 39% off; 12 of 14 go the right way. This met our marks.", "Barriers have no measured values. Other dopants weren't checked, nor the effects of vacancies.", "VASP's r²SCAN+rVV10 differs by 1% on 6 barriers (of 228 meV per formula unit on average).", "In undoped crystals, on 24 barriers (of 409 meV per formula unit on average), the differences from the RPA are 3% for r²SCAN+rVV10, 4% for r²SCAN, 8% for PBEsol, 4% for LDA and 2% for HSE06.", "The free path is searched twice, the second time harder, and the lower sound one is kept. ", "Our DFT code warns that the Berry phases' mesh is coarse, but 2×2×4 k-points changed 7 polarisations by 0.2% at most.", "Another quasi-random arrangement of the dopants changed 12 uniform barriers by 4% on average, and 19 meV per formula unit at most."], "starting_state": {"r²SCAN+rVV10": {"a_A": 3.233, "c_A": 5.143, "c_over_a": 1.591, "mean_u": 0.3852, "least_and_most_buckling_of_a_column_A": [0.27, 0.72], "volume_per_cation_site_A3": 23.27, "by_element": {"Zn": {"coordination": 4.0, "bond_A": 1.969, "bader_charge_e": 1.28}, "Mg": {"coordination": 4.0, "bond_A": 1.96, "bader_charge_e": 1.74}, "Al": {"coordination": 4.0, "bond_A": 1.784, "bader_charge_e": 2.56}, "O": {"coordination": 3.9, "bond_A": 1.953, "bader_charge_e": -1.46}}}, "gap_eV": {"r²SCAN+rVV10": 1.63, "HSE06": 2.83}}, "uniform_reversal": {"by the layered hexagonal structure": {"motion": "Each buckled layer flattens, and buckles the other way.", "barrier_meV_per_formula_unit": {"r²SCAN+rVV10": 39.3, "r²SCAN": 48.0, "PBEsol": 45.9, "LDA": 41.2, "HSE06": 57.7}, "polarisation_uC_per_cm2": {"r²SCAN+rVV10": 82.0, "r²SCAN": 81.8, "PBEsol": 82.0, "LDA": 84.1}, "steepest_slope_as_a_field_there_and_back_MV_per_cm": {"r²SCAN+rVV10": [11.2, 9.6], "r²SCAN": [13.0, 11.2], "PBEsol": [11.4, 10.1], "LDA": [10.9, 9.6]}, "reversed_state's_energy_meV_per_formula_unit": {"r²SCAN+rVV10": -2.0, "r²SCAN": -1.9, "PBEsol": -1.9, "LDA": -1.9}, "r²SCAN+rVV10": {"anions'_mean_travel_against_the_cations_A": 1.186, "effective_charge_of_an_anion_over_that_travel_e": -2.01, "images": {"charge_switched_uC_per_cm2": [0.0, 5.7, 13.0, 22.6, 33.6, 45.2, 70.3, 99.5, 118.8, 135.9, 148.5, 157.6, 164.0], "energy_meV_per_formula_unit": [0.0, 4.8, 16.7, 29.2, 37.0, 39.4, 30.9, 29.4, 32.9, 28.3, 15.9, 3.3, -2.0], "largest_force_left_eV_per_A": 0.04}}, "top": {"r²SCAN+rVV10": {"a_A": 3.369, "c_A": 4.55, "c_over_a": 1.351, "mean_u": 0.4525, "least_and_most_buckling_of_a_column_A": [0.1, 0.26], "volume_per_cation_site_A3": 22.36, "by_element": {"Zn": {"coordination": 4.1, "bond_A": 1.992, "bader_charge_e": 1.29}, "Mg": {"coordination": 4.2, "bond_A": 1.993, "bader_charge_e": 1.74}, "Al": {"coordination": 4.3, "bond_A": 1.837, "bader_charge_e": 2.57}, "O": {"coordination": 4.0, "bond_A": 1.982, "bader_charge_e": -1.47}}}, "gap_eV": {"r²SCAN+rVV10": 2.09, "HSE06": 3.33}}}}, "lowest_free_path_found": {"search": "PET-MAD relaxed 10 paths, towards 1 reversed state. The one that was kept, by its r²SCAN+rVV10 top, began as the route by the layered hexagonal structure, taken as a moving front. It has 4 high summits in PET-MAD, of which r²SCAN+rVV10 refined 1.", "barrier_meV_per_formula_unit": {"r²SCAN+rVV10": 34.4, "r²SCAN": 42.9, "PBEsol": 41.1, "LDA": 36.3, "HSE06": 52.2}, "r²SCAN+rVV10": {"barrier_eV_per_cell": 1.65, "barrier_over_the_lowest_uniform_one": 0.88, "columns_at_the_top": {"under a fifth of the way": 0, "on their way": 24, "over four fifths of the way": 0}}, "top": {"r²SCAN+rVV10": {"a_A": 3.367, "c_A": 4.561, "c_over_a": 1.355, "mean_u": 0.4562, "least_and_most_buckling_of_a_column_A": [-0.2, 0.38], "volume_per_cation_site_A3": 22.39, "by_element": {"Zn": {"coordination": 4.0, "bond_A": 1.989, "bader_charge_e": 1.29}, "Mg": {"coordination": 4.3, "bond_A": 2.001, "bader_charge_e": 1.74}, "Al": {"coordination": 4.4, "bond_A": 1.832, "bader_charge_e": 2.57}, "O": {"coordination": 4.0, "bond_A": 1.982, "bader_charge_e": -1.47}}}, "gap_eV": {"r²SCAN+rVV10": 2.07, "HSE06": 3.33}}}, "changes": {"from": "ZnO with Mg on 33.3% of the cation sites, stress-free", "the barrier to uniform reversal by the layered hexagonal structure, in meV per formula unit": {"r²SCAN+rVV10": -11.9, "r²SCAN": -11.8, "PBEsol": -13.4, "LDA": -15.2, "HSE06": -12.3, "methods_agree_on_the_sign": "yes"}, "the barrier on the lowest free path found, in meV per formula unit": {"r²SCAN+rVV10": -16.7, "r²SCAN": -16.9, "PBEsol": -18.2, "LDA": -20.0, "HSE06": -17.8, "methods_agree_on_the_sign": "yes", "note": "The two paths differ in kind, as only one has its rows in step at its top."}, "the polarisation that reverses by the layered hexagonal structure, in μC/cm²": {"r²SCAN+rVV10": -0.5, "r²SCAN": -0.4, "PBEsol": -0.6, "LDA": -0.8, "methods_agree_on_the_sign": "yes"}}, "r²SCAN+rVV10_structure_at_the_top_by_the_layered_hexagonal_structure": {"cell_A": [[10.106, 0.0, 0.0], [0.0, 11.669, 0.0], [0.0, 0.0, 9.1]], "fractional_positions": {"Zn": "0.9992 0.0004 0.9847; 0.1708 0.2525 0.9779; 0.0023 0.1669 0.2309; 0.0008 0.9972 0.4803; 0.1638 0.2528 0.4862; 0.9991 0.1691 0.7368; 0.1627 0.4206 0.7155; 0.1638 0.9128 0.2302; 0.9992 0.6562 0.7127; 0.1653 0.9164 0.7363; 0.3318 0.1712 0.2411; 0.5027 0.4155 0.2420; 0.5027 0.2493 0.4905; 0.3331 0.4969 0.9885; 0.4988 0.7522 0.9848; 0.5043 0.9183 0.2345; 0.5005 0.7490 0.4806; 0.4988 0.9150 0.7327; 0.8343 0.2566 0.9916; 0.6686 0.1680 0.2278; 0.6669 0.9998 0.4903; 0.8337 0.2443 0.4788; 0.6712 0.1717 0.7406; 0.6698 0.4918 0.9905; 0.8329 0.9115 0.2325; 0.6644 0.5059 0.4799; 0.8294 0.7484 0.4922; 0.6649 0.6620 0.7470; 0.8358 0.9168 0.7345", "Mg": "0.1606 0.4205 0.2454; 0.9965 0.4988 0.9716; 0.1604 0.7473 0.9754; 0.1647 0.7501 0.4865; 0.3324 0.0013 0.9879; 0.4982 0.2521 0.9766; 0.3325 0.9977 0.4781; 0.3323 0.1653 0.7266; 0.5006 0.4198 0.7265; 0.3324 0.6682 0.2281; 0.3309 0.5014 0.4779; 0.3338 0.6653 0.7370; 0.6687 0.0007 0.9766; 0.8454 0.4246 0.2735; 0.8391 0.7478 0.9717; 0.6693 0.6665 0.2193", "Al": "0.9976 0.6646 0.2437; 0.8356 0.4179 0.7055", "O": "0.9980 0.9987 0.2102; 0.1668 0.2527 0.2046; 0.0006 0.1634 0.4576; 0.1728 0.4127 0.4576; 0.0002 0.0013 0.7075; 0.1652 0.2501 0.7122; 0.9981 0.1677 0.9621; 0.1669 0.4189 0.9551; 0.9965 0.5146 0.1973; 0.1516 0.7392 0.2047; 0.9964 0.6784 0.4436; 0.1670 0.9142 0.4537; 0.9879 0.4930 0.7247; 0.1646 0.7475 0.7094; 0.0001 0.6639 0.9565; 0.1671 0.9150 0.9641; 0.3329 0.0009 0.2139; 0.4990 0.2510 0.2012; 0.3353 0.1658 0.4697; 0.5008 0.4165 0.4710; 0.3316 0.9968 0.7038; 0.5022 0.2505 0.7185; 0.3343 0.1645 0.9490; 0.5003 0.4197 0.9489; 0.3352 0.5000 0.2182; 0.4998 0.7518 0.2086; 0.3315 0.6703 0.4533; 0.5021 0.9168 0.4615; 0.3334 0.5028 0.6999; 0.5028 0.7462 0.7096; 0.3315 0.6671 0.9630; 0.4989 0.9181 0.9575; 0.6703 0.9994 0.1994; 0.8373 0.2602 0.2180; 0.6653 0.1639 0.4550; 0.8246 0.4123 0.4921; 0.6681 0.0029 0.7196; 0.8347 0.2600 0.7076; 0.6695 0.1695 0.9652; 0.8299 0.4148 0.9286; 0.6743 0.4954 0.2165; 0.8485 0.7416 0.1972; 0.6670 0.6693 0.4433; 0.8306 0.9150 0.4593; 0.6781 0.4975 0.7091; 0.8312 0.7470 0.7178; 0.6674 0.6642 0.9747; 0.8346 0.9147 0.9587"}}, "run_times": ["one route's r²SCAN+rVV10 relaxations and elastic bands in our DFT code, with starts and steps from PET-MAD (95 atoms): 687 s on 8 vCPUs (AMD EPYC 9755).", "a search for paths with PET-MAD, and its r²SCAN+rVV10 saddles in our DFT code, 2 runs (95 atoms): 2,135 to 5,695 s each on 16 vCPUs (AMD EPYC 9755, Intel Xeon Platinum 8488C).", "r²SCAN+rVV10 single points in our DFT code, with a search for lower electronic states and Bader charges (95 atoms): 611 s on 8 vCPUs (AMD EPYC 9755).", "the phases, bands and saddle relaxed again in r²SCAN, in our DFT code, with steps from PET-MAD (95 atoms): 917 s on 8 vCPUs (AMD EPYC 9755).", "r²SCAN single points in our DFT code, with a search for lower electronic states (95 atoms): 143 s on 8 vCPUs (AMD EPYC 9755).", "the phases, bands and saddle relaxed again in PBEsol, in our DFT code, with steps from PET-MAD (95 atoms): 479 s on 8 vCPUs (AMD EPYC 9755).", "PBEsol single points in our DFT code, with a search for lower electronic states (95 atoms): 96 s on 8 vCPUs (AMD EPYC 9755).", "the phases, bands and saddle relaxed again in LDA, in our DFT code, with steps from PET-MAD (95 atoms): 447 s on 8 vCPUs (AMD EPYC 9755).", "LDA single points in our DFT code, with a search for lower electronic states (95 atoms): 136 s on 8 vCPUs (AMD EPYC 9755).", "HSE06 single points in our DFT code, with a search for lower electronic states (95 atoms): 40 s on one H100.", "r²SCAN+rVV10 single points in our DFT code, with a search for lower electronic states and Berry phases (95 atoms): 378 s on 8 vCPUs (AMD EPYC 9755).", "r²SCAN single points in our DFT code, with a search for lower electronic states and Berry phases (95 atoms): 254 s on 8 vCPUs (AMD EPYC 9755).", "PBEsol single points in our DFT code, with a search for lower electronic states and Berry phases (95 atoms): 151 s on 8 vCPUs (AMD EPYC 9755).", "LDA single points in our DFT code, with a search for lower electronic states and Berry phases (95 atoms): 157 s on 8 vCPUs (AMD EPYC 9755)."]}